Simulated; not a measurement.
{"formula": "HgIn2Te4", "space_group": "I-42m", "property": "relaxed structure and ground state", "method": {"name": "BEEF-vdW", "program": "VASP 6.6.1", "in_general": "The crystal is relaxed with density functional theory in VASP, a plane-wave PAW code, using BEEF-vdW, a nonlocal van der Waals functional that was trained on molecules, solids and surfaces, with spin. DFT starts from a learned potential's guess (PET-MAD or PET-OMat) where that lies near the starting structure, and from the starting structure too where the guess goes far. A few collinear magnetic orders are tried wherever a moment survives, and the relaxation keeps the starting symmetry unless such an order lowers it. All this is at 0 K, for perfectly ordered crystals, without zero-point energy, spin–orbit coupling or a Hubbard U. VASP gives the energies, forces and stresses, and our own optimiser moves the atoms and the cell, with the stress corrected for the finite cutoff.", "caveats": ["Spin–orbit coupling, which is left out, may narrow or close this gap. In our tests on 257 tellurides, pooled over methods from PBE and r²SCAN to hybrids and G₀W₀, it took 0.2 eV off the gap in the median, and up to 0.6.", "Two orderings of Hg and In have been reported. This is the one in I-42m, and the one in I-4 is calculated apart."]}, "structure": {"cell": {"a": 6.372, "c": 13.07}, "sites": [["Hg", "2a", 0, 0, 0], ["In", "4d", 0, 0.5, 0.25], ["Te", "8i", 0.2797, 0.2797, 0.1148]], "relaxed_in": "BEEF-vdW", "starting_structure": "a guess, made by ordering Hg and In as in a defect stannite, in the cell of an entry of the Crystallography Open Database", "before_relaxation": {"space_group": "I-42m", "cell": {"a": 6.186, "c": 12.37}, "sites": [["Hg", "2a", 0, 0, 0], ["In", "4d", 0, 0.5, 0.25], ["Te", "8i", 0.273, 0.273, 0.113]]}}, "values": {"volume_Å3_per_atom": 37.9, "density_g_per_cm3": 5.89, "formation_energy_eV_per_atom": -0.262, "band_gap_eV": 0.39, "least_direct_gap_eV": 0.39, "magnetic_order": "none"}, "notes_on_the_results": {"notes": ["Relaxed HgIn₂Te₄: space group I-42m, 7 atoms in the primitive cell, 37.90 Å³ per atom, 5.89 g/cm³", "Neighbours: Hg has 4 Te at 2.93 Å [HgTe₄ tetrahedron, angles 105 to 118°]. In has 4 Te at 2.88 Å [InTe₄ tetrahedron, angles 104 to 112°]. Te has 2 In at 2.88 Å and 1 Hg at 2.93 Å.", "Formation energy: −0.262 eV per atom, from fcc Hg (space group Fm-3m, not its usual form; BEEF-vdW hardly binds mercury, so this is a much expanded insulator, and not the metal), tetragonal In (space group I4/mmm) and trigonal Te (space group P3_121).", "Magnetism: no moments survive from a start with parallel spins.", "Band gap (BEEF-vdW): 0.39 eV, direct, at Γ. Spin–orbit coupling, which is left out, may narrow or close this gap. In our tests on 257 tellurides, pooled over methods from PBE and r²SCAN to hybrids and G₀W₀, it took 0.2 eV off the gap in the median, and up to 0.6."]}, "run_times": {"this_calculation": ["The learned potential PET-MAD, first guess at the structure, which DFT may not use (7 atoms): 16 s on 4 vCPUs (AMD EPYC).", "VASP, BEEF-vdW single point, 2 runs (7 atoms): 35 s (16 k-points, spin-polarised, light settings) and 47 s (128 k-points) on 16 vCPUs (AMD EPYC).", "The learned potential PET-OMat, finite-difference Hessian to precondition DFT's relaxation, 2 runs (7 atoms): 8 to 10 s each on 4 vCPUs (AMD EPYC).", "VASP, BEEF-vdW relaxation, 2 runs (7 atoms): 2.0 min (75 k-points, 3 steps) and 2.7 min (36 k-points, 4 steps) on 16 vCPUs.", "VASP, BEEF-vdW single point with band energies (7 atoms, 75 k-points, bands at 71 k-points): 1.7 min on 16 vCPUs (AMD EPYC).", "Together these used 2.1 vCPU-hours."]}}